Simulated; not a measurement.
{"formula": "ScTiCo2", "space_group": "P4/mmm", "property": "orbital make-up of the electronic states", "method": {"name": "r²SCAN, with Löwdin's projections of the states", "program": "our DFT code", "known_error": "In our tests on 61 crystals, our DFT code and VASP agreed within 0.05 eV on a centre and 1 point on a share nine times in ten, but another choice of orbitals often changes a share by 10 to 60% of itself, and typically moves a centre by 0.1 eV, or by 0.3 for an early metal's d and 0.7 for a metal's p."}, "notes": ["Our DFT code projects the states on free atoms' orbitals, made orthogonal by Löwdin's method, and our own script averages over energy, so counts and shares are approximate.", "A shell's centre is the mean energy of the middle 80% of its filled states, over all its element's atoms, and its marks are the means around their 10% and 90% points. Its count includes its share of the bonds, so a formally empty shell has one too.", "Energies are from the Fermi level, and states are counted down to −12 eV, or −17 for Sc 3d and Ti 3d. A shell may have gaps between its marks, so its centre is a mean and needn't be a level. Weight in a distant band can pull a mark far out, and the centre too.", "Densities of states are of both spins, and are converged to about 5%, except beside narrow peaks and in dips. Those at the Fermi level are averaged over about 0.1 eV, so beside a steep edge they take in its tail.", "The rest of the states lies in shells that aren't named, such as most elements' outer s, or in no orbital, as between the atoms. Most metals' empty p shells aren't projected on, so their neighbours' counts and shares take in part of that weight.", "The d shell of Sc is wide enough to take in part of the neighbours' states, so its weight in the filled states and at the Fermi level can be too high.", "The remaining notes are on the crystal's structure and ground state.", "r²SCAN puts the magnetic metals Cr, Fe and Co too low in energy beside many of their compounds, so one that has been made can seem unstable, most of all where that element is among its competing phases.", "r²SCAN can give a metal moments that are too large, or that the real one lacks, and can choose the wrong order."], "values": {"filled_shells": {"Sc 3d": {"electrons_per_atom": 2.1, "centre_eV": -2.15, "lower_mark_eV": -3.9, "upper_mark_eV": -0.7}, "Ti 3d": {"electrons_per_atom": 2.9, "centre_eV": -2.03, "lower_mark_eV": -3.7, "upper_mark_eV": -0.6}, "Co 3d": {"electrons_per_atom": 7.8, "centre_eV": -2.18, "lower_mark_eV": -3.4, "upper_mark_eV": -1.1}}, "states_at_the_fermi_level_per_eV_per_atom": 0.4, "mean_states_per_eV_per_atom_in_ranges_from_the_fermi_level": {"−1.5 to 0 eV": 1.04, "−0.3 to 0 eV": 0.39, "0 to 0.3 eV": 0.42, "0 to 1.5 eV": 1.03}, "shares_at_the_fermi_level_percent": {"Ti 3d": 37, "Co 3d": 19, "Sc 3d": 16, "the rest": 29}, "states_at_the_fermi_level_per_eV_per_atom_of_its_element": {"Sc 3d": 0.25, "Ti 3d": 0.59, "Co 3d": 0.15}}, "structure": {"cell": {"a": 4.335, "c": 3.052}, "sites": [["Sc", "1a", 0, 0, 0], ["Ti", "1c", 0.5, 0.5, 0], ["Co", "2e", 0, 0.5, 0.5]], "relaxed_in": "r²SCAN", "starting_structure": "a calculated one from the Alexandria database"}, "ground_state": {"method": "r²SCAN", "program": "our DFT code", "energy_above_hull_meV_per_atom": 33, "magnetic_order": "ferrimagnetic"}, "notes_on_the_results": {"notes": ["Within 1.5 eV of the Fermi level the density of states, per eV and atom and averaged over about 0.1 eV, is highest (2.59) at +1.35 eV. Within 1.5 eV of the Fermi level it is lowest (0.39) at −0.25 eV.", "The remaining notes are on the crystal's structure and ground state.", "The crystal lies 33 meV per atom above another structure of this formula, one from OQMD in space group P4/mmm too but with its atoms arranged differently."]}, "run_times": {"this_property": ["Our DFT code, r²SCAN single point with density of states (4 atoms, 768 k-points, 4,725-point k-mesh for the density of states, spin-polarised): 75 s on 4 vCPUs (Intel Xeon)."]}}